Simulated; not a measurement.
{"series": "The resistance of the (0001) twin boundary in WC type conductors", "what_changes": "the conductor, and with it any crystal structure and the boundary's lowest form, such as which element lies on its plane", "about": "These values are gathered from the members' own records, and the series may have further members that aren't given here. A pair of members is compared in the methods that have both. The methods disagree on it if two put it in opposite orders, each by more than any stated margin, and it's otherwise too close to tell if one is within that margin. Signs are counted likewise. A percentage is null where the mean size is within the margin. Agreement between methods doesn't show that they're right.", "quantities": [{"quantity": "the specific resistance at 300 K, in fΩ m²", "methods_and_checks": [{"for": ["MoP (WC type)"], "about": "Landauer transmission from plane-wave DFT, in r²SCAN, PBEsol and LAK (the meta-GGA of Lebeda, Aschebrock and Kümmel), across one flat, ordered boundary that r²SCAN relaxed from potentials' proposals. The resistance leaves out the perfect crystals' ballistic one. We found no usable measurement of the resistance of a boundary or fault in such a compound. On elemental metals' clean boundaries this method missed its lab check, as in earlier studies, since real polycrystals resisted up to several times as much."}, {"for": ["TaN (WC type)", "WC (WC type)"], "about": "Landauer transmission from plane-wave DFT, in r²SCAN, PBEsol, LAK (the meta-GGA of Lebeda, Aschebrock and Kümmel) and PBEsol+SOC (with spin–orbit coupling), across one flat, ordered boundary that r²SCAN relaxed from potentials' proposals. The resistance leaves out the perfect crystals' ballistic one. We found no usable measurement of the resistance of a boundary or fault in such a compound. On elemental metals' clean boundaries this method missed its lab check, as in earlier studies, since real polycrystals resisted up to several times as much."}], "members": [{"member": "MoP (WC type)", "r²SCAN": 0.179, "PBEsol": 0.166, "LAK": 0.196}, {"member": "TaN (WC type)", "note": "In r²SCAN, PBEsol, LAK and PBEsol+SOC: a crystal has few channels. In r²SCAN, LAK and PBEsol+SOC: the program warned of cutoff below recommended.", "r²SCAN": 101.0, "PBEsol": 77.9, "LAK": 134.0, "PBEsol+SOC": 144.0}, {"member": "WC (WC type)", "note": "In LAK: a crystal has few channels. In the transmission's longer slab r²SCAN leaves a force of 0.12 eV/Å on a relaxed atom.", "r²SCAN": 10.9, "PBEsol": 9.36, "LAK": 12.7, "PBEsol+SOC": 16.6}], "agreement": {"margin": 0.02, "all methods": {"on_each_member's_sign": {"agree": 3, "disagree": 0}, "on_each_pair's_order": {"agree": 3, "disagree": 0}}, "PBEsol against r²SCAN": {"on_each_member's_sign": {"agree": 3, "disagree": 0}, "on_each_pair's_order": {"agree": 3, "disagree": 0}, "mean_difference": -8.22, "mean_absolute_difference_as_percent_of_the_mean_size": 22.0, "mean_absolute_difference_in_changes_between_members_as_percent_of_their_mean_size": 22.9}, "LAK against r²SCAN": {"on_each_member's_sign": {"agree": 3, "disagree": 0}, "on_each_pair's_order": {"agree": 3, "disagree": 0}, "mean_difference": 11.6, "mean_absolute_difference_as_percent_of_the_mean_size": 31.1, "mean_absolute_difference_in_changes_between_members_as_percent_of_their_mean_size": 32.7}, "PBEsol+SOC against r²SCAN": {"on_each_member's_sign": {"agree": 2, "disagree": 0}, "on_each_pair's_order": {"agree": 1, "disagree": 0}, "mean_difference": 24.4, "mean_absolute_difference_as_percent_of_the_mean_size": 43.5, "mean_absolute_difference_in_changes_between_members_as_percent_of_their_mean_size": 41.4}}}]}